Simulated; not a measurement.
{"material": "amorphous Ta₈₆Hf₁₄ oxide", "family": "optical oxide films and glasses", "design": {"base": "Ta", "second": "Hf", "second_percent": 14, "third": null, "third_percent": 0, "fourth": null, "fourth_percent": 0}, "nominal_atomic_percent": {"Hf": 4.08, "O": 70.85, "Ta": 25.07}, "method": "One cell of this glass, which learned potentials quenched from the melt and DFT then relaxed. One cell's values scatter about the glass's. Springs kept the hot anions from pairing. So fast a quench leaves more disorder than a real glass has, and the composition may really crystallise or unmix. VASP then calculated the cells in r²SCAN+rVV10 at one k-point, without spin. A cell counts as relaxed if no force is over 0.15 eV/Å. A learned potential proposes how the ions follow a strain or a field, and directions in which it slides are pinned. That can leave one cell's modulus a fifth too high. The moduli are Voigt's averages, an upper bound. Neighbours are counted within 1.32 times the cation's usual distance to its three nearest anions, and their means are over the cations. The mean bond length averages each kind of bond's median. The formation energy is from the elements' crystals and molecules, whose runs had their own cutoff and k-meshes, with no correction. The electrons' responses are plain r²SCAN's. The spectrum is of independent electrons on a finer mesh, with the empty bands raised by HSE06's shift. Tauc's line is fitted where α is 30,000 to 200,000 per cm, and no gap is given where it ends well below the cells' lowest transitions. The index is at 633 nm, from ε∞ in a finite field, with that spectrum's dispersion.", "check_against_measurements": {"summary": "Against measurements on dense films and bulk glasses of oxides and oxynitrides, this method's mean error, and its root-mean-square error in a change, were: density 1% low and 5% (45 cases); Young's modulus 18% low and 21% (29 cases); index 1% high and 3% (34 cases); dielectric constant κ 3% low and 37% (76 cases); Tauc gap 13% low and 23% (31 cases, and 1 with no value). Over amorphous materials of all sorts, they were 1% high and 2% for 50 bond lengths, and 1% high and 13% for 53 coordination numbers. No formation energy or thermal conductivity was compared.", "properties": {"density": {"bar": "met", "least_change_taken_as_resolved": "12%"}, "Young's modulus": {"bar": "missed, with an error in a change of 21% (23% among films), against a bar of 11% and 64% for predicting no change", "least_change_taken_as_resolved": "26%"}, "refractive index": {"bar": "missed, with an error in a change of 4.1% among films, against a bar of 3.5% and 19% for predicting no change", "least_change_taken_as_resolved": "7%"}, "dielectric constant κ": {"bar": "missed, with an error in a change of 37% (45% among films), against a bar of 15% and 90% for predicting no change", "least_change_taken_as_resolved": "57%"}, "Tauc gap": {"bar": "missed, with an error in a change of 23%, against a bar of 9% and 39% for predicting no change", "least_change_taken_as_resolved": "26%"}, "mean bond length": {"bar": "missed, with an error in a change of 2.7% among films, against a bar of 2% and 22% for predicting no change", "least_change_taken_as_resolved": "4%"}, "mean coordination number": {"bar": "missed, with an error in a change of 13% (15% among films), against a bar of 10% and 69% for predicting no change", "least_change_taken_as_resolved": "17%"}}}, "atoms_in_the_cell": {"Hf": 4, "O": 73, "Ta": 26}, "density_g_per_cm3": 6.839, "youngs_modulus_gpa": 61.952, "mean_coordination": 5.567, "mean_bond_length_angstrom": 1.971, "formation_energy_ev_per_atom": -3.071, "bulk_modulus_gpa": 54.163, "shear_modulus_gpa": 23.657, "failures": [], "structure_from_the_learned_potential": {"cubic_cell_side_angstrom": 11.74, "positions_angstrom": {"Hf": [[5.513, 9.554, 5.072], [0.509, 3.115, 0.168], [4.05, 2.199, 1.35], [7.265, 6.559, 5.42]], "O": [[5.075, 10.234, 10.839], [11.29, 5.904, 5.551], [8.018, 1.015, 7.273], [2.309, 11.443, 4.098], [3.426, 1.147, 9.331], [7.651, 2.796, 2.555], [1.976, 10.32, 7.173], [9.753, 11.242, 10.427], [7.363, 4.698, 0.308], [4.603, 5.745, 7.42], [9.237, 0.779, 1.272], [0.814, 4.104, 2.206], [2.447, 5.512, 0.85], [7.014, 11.594, 9.51], [5.701, 2.157, 9.593], [7.152, 6.778, 7.359], [9.41, 2.22, 4.902], [6.156, 7.74, 9.999], [3.418, 9.482, 5.375], [10.334, 3.386, 1.049], [6.265, 11.285, 5.586], [6.919, 2.225, 4.899], [3.137, 10.674, 1.493], [3.142, 6.881, 3.007], [11.711, 1.212, 0.055], [0.115, 7.901, 0.458], [7.214, 1.771, 0.06], [2.289, 1.442, 1.965], [7.45, 9.208, 4.354], [4.088, 6.562, 9.702], [7.925, 11.641, 3.362], [9.357, 6.182, 1.386], [0.336, 11.546, 5.733], [7.466, 8.025, 1.95], [9.543, 11.55, 5.278], [4.569, 0.633, 11.647], [1.484, 6.274, 9.647], [3.365, 9.093, 9.394], [0.291, 2.533, 5.235], [9.738, 9.878, 1.289], [0.235, 8.675, 5.543], [4.64, 10.932, 8.127], [8.96, 10.116, 7.861], [10.78, 3.859, 7.268], [0.924, 9.55, 3.192], [3.811, 3.773, 2.632], [5.637, 7.382, 4.317], [7.446, 5.4, 3.366], [2.537, 2.795, 11.567], [4.966, 8.7, 0.866], [1.703, 4.723, 7.183], [11.696, 3.306, 9.987], [10.355, 1.177, 8.451], [5.418, 0.864, 2.171], [11.491, 6.973, 2.95], [6.968, 10.685, 1.321], [11.74, 5.27, 0.145], [6.452, 4.771, 9.483], [0.362, 10.546, 1.001], [3.283, 4.112, 9.06], [2.785, 7.879, 11.659], [7.722, 4.66, 5.728], [5.506, 6.289, 1.603], [4.996, 9.635, 3.051], [5.271, 8.677, 6.872], [9.051, 7.266, 5.258], [9.902, 4.439, 3.598], [9.932, 8.906, 3.421], [5.021, 3.379, 11.652], [1.764, 4.829, 4.498], [2.655, 7.58, 7.389], [11.544, 0.497, 3.048], [8.649, 3.188, 9.734]], "Ta": [[10.983, 0.951, 4.759], [4.778, 7.686, 2.617], [2.473, 5.02, 2.735], [0.484, 4.305, 5.871], [5.147, 0.104, 9.648], [8.76, 11.609, 8.703], [7.461, 6.065, 1.639], [10.314, 2.957, 8.824], [1.361, 6.605, 11.473], [4.395, 8.274, 10.71], [8.214, 3.578, 4.287], [11.353, 8.91, 1.96], [7.778, 0.643, 5.469], [10.694, 4.919, 1.945], [1.638, 11.483, 2.369], [5.917, 6.337, 8.69], [3.582, 9.33, 7.514], [8.146, 9.663, 2.716], [2.827, 5.909, 8.216], [10.486, 11.57, 0.324], [7.422, 1.095, 1.861], [6.951, 3.328, 10.75], [3.827, 2.774, 10.111], [5.0, 10.735, 1.061], [1.541, 10.127, 5.348], [10.806, 7.5, 4.696]]}}, "structure_relaxed_by_dft": {"cubic_cell_side_angstrom": 11.694, "positions_angstrom": {"Hf": [[5.472, 9.532, 5.038], [0.546, 3.123, 0.204], [4.036, 2.219, 1.34], [7.191, 6.586, 5.403]], "O": [[5.014, 10.199, 10.792], [11.291, 5.906, 5.552], [7.988, 1.014, 7.268], [2.298, 11.419, 4.078], [3.436, 1.108, 9.237], [7.539, 2.829, 2.532], [1.96, 10.284, 7.181], [9.729, 11.249, 10.42], [7.344, 4.68, 0.297], [4.634, 5.729, 7.35], [9.212, 0.81, 1.331], [0.795, 4.065, 2.222], [2.411, 5.373, 0.8], [7.024, 11.508, 9.489], [5.715, 2.136, 9.531], [7.206, 6.796, 7.355], [9.307, 2.175, 4.809], [6.168, 7.701, 10.018], [3.393, 9.472, 5.359], [10.287, 3.354, 1.063], [6.224, 11.254, 5.566], [6.838, 2.242, 4.909], [3.113, 10.651, 1.451], [3.056, 6.867, 2.954], [0.022, 1.221, 0.118], [0.144, 7.876, 0.435], [7.191, 1.747, 0.058], [2.27, 1.476, 1.965], [7.407, 9.119, 4.362], [4.099, 6.543, 9.622], [7.87, 11.579, 3.372], [9.306, 6.169, 1.429], [0.334, 11.55, 5.734], [7.429, 8.021, 1.927], [9.497, 11.474, 5.278], [4.57, 0.664, 11.572], [1.506, 6.211, 9.596], [3.331, 9.026, 9.367], [0.24, 2.529, 5.166], [9.705, 9.856, 1.298], [0.197, 8.686, 5.565], [4.658, 10.836, 8.08], [8.985, 10.047, 7.839], [10.732, 3.85, 7.242], [0.924, 9.512, 3.195], [3.829, 3.768, 2.636], [5.549, 7.366, 4.266], [7.367, 5.406, 3.35], [2.553, 2.744, 11.508], [4.993, 8.697, 0.855], [1.723, 4.658, 7.15], [11.686, 3.292, 9.976], [10.35, 1.164, 8.403], [5.38, 0.858, 2.16], [11.466, 6.943, 2.95], [6.954, 10.666, 1.309], [11.649, 5.267, 0.166], [6.46, 4.757, 9.426], [0.377, 10.49, 0.989], [3.319, 4.087, 9.007], [2.835, 7.757, 11.685], [7.608, 4.679, 5.709], [5.445, 6.281, 1.574], [4.953, 9.641, 3.025], [5.256, 8.587, 6.815], [9.011, 7.19, 5.222], [9.831, 4.436, 3.629], [9.886, 8.864, 3.41], [5.017, 3.364, 11.586], [1.765, 4.787, 4.482], [2.631, 7.535, 7.328], [11.466, 0.46, 3.001], [8.638, 3.145, 9.72]], "Ta": [[10.903, 0.943, 4.712], [4.7, 7.684, 2.575], [2.459, 4.993, 2.729], [0.468, 4.278, 5.858], [5.154, 0.09, 9.597], [8.772, 11.545, 8.674], [7.405, 6.07, 1.615], [10.303, 2.941, 8.809], [1.358, 6.543, 11.415], [4.395, 8.228, 10.675], [8.107, 3.598, 4.263], [11.324, 8.865, 1.947], [7.744, 0.662, 5.454], [10.637, 4.891, 1.963], [1.626, 11.459, 2.349], [5.939, 6.338, 8.646], [3.561, 9.275, 7.485], [8.122, 9.638, 2.726], [2.857, 5.862, 8.15], [10.462, 11.553, 0.368], [7.382, 1.1, 1.853], [6.938, 3.316, 10.694], [3.833, 2.727, 10.046], [4.982, 10.718, 1.054], [1.509, 10.119, 5.351], [10.761, 7.482, 4.69]]}}, "run_times": ["melt and quench on the learned potential PET-MAD-S 1.6 (with VASP's single points, to correct its pressure), 5 runs (96 to 103 atoms): 7,028 to 13,793 s each on 4 vCPUs (AMD EPYC).", "r²SCAN+rVV10 relaxation in VASP, 6 runs (96 to 103 atoms): 647 to 2,172 s each on 16 vCPUs (AMD EPYC, Intel Xeon).", "r²SCAN response to a field in VASP, 4 runs (96 to 103 atoms): 2,270 to 3,712 s each on 16 vCPUs (AMD EPYC).", "r²SCAN+rVV10 force constants in VASP, 4 runs (96 to 103 atoms): 727 to 1,064 s each on 16 vCPUs (AMD EPYC, Intel Xeon).", "r²SCAN+rVV10 elastic constants in VASP, 6 runs (96 to 103 atoms): 820 to 3,061 s each on 16 vCPUs (AMD EPYC, Intel Xeon).", "HSE06 levels in VASP, 4 runs (96 to 103 atoms): 283 to 491 s each on 16 vCPUs (AMD EPYC, Intel Xeon).", "r²SCAN optical spectrum in VASP, 4 runs (96 to 103 atoms): 450 to 1,815 s each on 16 vCPUs (AMD EPYC).", "r²SCAN response to a field in VASP (again, by damped steps, as the Born charges had missed their sum rule) (96 atoms): 4,203 s on 16 vCPUs (AMD EPYC).", "melt and quench on the learned potential PET-MAD-S 1.6 (96 atoms): 4,670 s on 4 vCPUs (Intel Xeon)."]}